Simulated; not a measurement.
{"formula": "Ba2Zn2F9", "space_group": "Pnma", "property": "magnetic moments under pressure", "method": {"name": "r²SCAN, from cells of slightly less and more volume with the shape and atoms relaxed, at 0 K", "program": "dft", "known_error": "In our tests of r²SCAN on three strongly magnetic metals, the net moment's fall with pressure was within 12% of the measured one in two of them, but three times too small in YFe₂, and in 29 crystals whose d ln m/d ln V was 1 or more, another meta-GGA found no magnetic order in half, and typically differed by a factor of two in the rest."}, "notes": ["The remaining notes are on the crystal's structure and ground state.", "Without a U, r²SCAN can turn an insulating oxide or halide with moments into a metal.", "r²SCAN can give a metal moments that are too large, or that the real one lacks, and can choose the wrong order."], "caution": "Some of these results are doubtful; see the notes after them.", "structure": {"cell": {"a": 17.67, "b": 5.624, "c": 7.405}, "sites": [["Ba", "4c", 0.0373, 0.25, 0.2204], ["Ba", "4c", 0.2818, 0.25, 0.4403], ["Zn", "4c", 0.0848, 0.25, 0.7391], ["Zn", "4c", 0.3708, 0.25, 0.9135], ["F", "4c", 0.1918, 0.25, 0.7311], ["F", "4c", 0.2856, 0.25, 0.0722], ["F", "4c", 0.4706, 0.25, 0.7641], ["F", "8d", 0.0757, 0.5012, 0.5525], ["F", "8d", 0.0809, 0.0004, 0.9228], ["F", "8d", 0.1671, 0.5008, 0.2587]], "relaxed_in": "r²SCAN", "starting_structure": "a guess, made by putting other elements into another crystal's structure, and relaxing or resizing it with learned potentials"}, "values": {"log_moment_slope_with_log_volume": 0.06, "hydrostatic_bulk_modulus_GPa": 64.2}, "ground_state": {"method": "r²SCAN", "program": "dft", "energy_above_hull_meV_per_atom": 0, "magnetic_order": "ferromagnetic", "kind_of_order_is_decided_in_this_method": false}, "notes_on_the_results": {"notes": ["With 2% less and more volume (steps of 0.02 in ln V), and the shape and atoms relaxed, in the same magnetic order, the pressure changes by +1.35 and −1.22 GPa, which is a bulk modulus of 64.2 GPa. Each 1% of volume changes a by 0.32%, b by 0.34% and c by 0.34%.", "The integral of the spin density's size, which is 0.09 μB per atom, changes by −0.11% when squeezed and by +0.12% when stretched, so d ln m/d ln V is 0.06. The net moment doesn't change.", "Its elastic constants didn't settle whether the structure is mechanically stable, and these results are for it with its symmetry kept.", "The remaining notes are on the crystal's structure and ground state.", "The magnetic order is undecided, since the lowest states are too close to rank with confidence.", "The ground state's Fermi level lies about 0.2 eV below a gap of about 6.3 eV, with 4 holes between them for every 52 atoms."]}, "run_times": {"this_property": ["r²SCAN relaxation in a fixed cell, 6 runs (52 atoms, 120 k-points, spin-polarised): from 2.0 min (2 steps) to 5.2 min (5 steps) on 16 vCPUs (Intel Xeon), summing to 20 min."]}}